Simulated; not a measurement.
{"series": "Responses to fields and strains: Hf0.5Zr0.5O2 with 2 X on cation sites and 2 W on cation sites, in a cell of 32 formula units, stress-free", "what_changes": "the element X", "about": "These values are gathered from the members' own records, and the series may have further members that aren't given here. A pair of members is compared in the methods that have both. The methods disagree on it if two put it in opposite orders, each by more than any stated margin, and it's otherwise too close to tell if one is within that margin. Signs are counted likewise. A percentage is null where the mean size is within the margin. Agreement between methods doesn't show that they're right.", "quantities": [{"quantity": "the polar phase's mean static permittivity", "methods_and_checks": ["DFT, for one domain at 0 K, from structures that the learned potential PET-MAD proposed. Each functional has its own relaxations. Against measurements, the static permittivity of stress-free cells in r²SCAN+rVV10 had errors of −31 to +145% (8 values) in HfO2 and its alloys and −11 to +27% (6 values) in ZrO2 and its alloys."], "members": [{"member": "Mg", "r²SCAN+rVV10": 23.7, "r²SCAN": 24.8, "PBEsol": 25.1, "LDA": 23.5, "HSE06": 24.0}, {"member": "Ca", "r²SCAN+rVV10": 24.4, "r²SCAN": 25.4, "PBEsol": 25.8, "LDA": 23.9, "HSE06": 24.6}, {"member": "Sr", "r²SCAN+rVV10": 25.7, "r²SCAN": 27.2, "PBEsol": 27.0, "LDA": 25.0, "HSE06": 26.6}, {"member": "Ba", "r²SCAN+rVV10": 29.2, "r²SCAN": 31.5, "PBEsol": 29.7, "LDA": 27.3, "HSE06": 30.7}, {"member": "Zn", "r²SCAN+rVV10": 24.3, "r²SCAN": 25.4, "PBEsol": 25.7, "LDA": 24.0, "HSE06": 24.7}], "agreement": {"margin": 0.3, "all methods": {"on_each_member's_sign": {"agree": 5, "disagree": 0}, "on_each_pair's_order": {"agree": 9, "disagree": 0, "too_close_to_tell": 1}}, "r²SCAN against r²SCAN+rVV10": {"on_each_member's_sign": {"agree": 5, "disagree": 0}, "on_each_pair's_order": {"agree": 9, "disagree": 0, "too_close_to_tell": 1}, "mean_difference": 1.4, "mean_absolute_difference_as_percent_of_the_mean_size": 5.5, "mean_absolute_difference_in_changes_between_members_as_percent_of_their_mean_size": 24.2}, "PBEsol against r²SCAN+rVV10": {"on_each_member's_sign": {"agree": 5, "disagree": 0}, "on_each_pair's_order": {"agree": 9, "disagree": 0, "too_close_to_tell": 1}, "mean_difference": 1.2, "mean_absolute_difference_as_percent_of_the_mean_size": 4.7, "mean_absolute_difference_in_changes_between_members_as_percent_of_their_mean_size": 15.3}, "LDA against r²SCAN+rVV10": {"on_each_member's_sign": {"agree": 5, "disagree": 0}, "on_each_pair's_order": {"agree": 9, "disagree": 0, "too_close_to_tell": 1}, "mean_difference": -0.72, "mean_absolute_difference_as_percent_of_the_mean_size": 2.8, "mean_absolute_difference_in_changes_between_members_as_percent_of_their_mean_size": 30.6}, "HSE06 against r²SCAN+rVV10": {"on_each_member's_sign": {"agree": 5, "disagree": 0}, "on_each_pair's_order": {"agree": 9, "disagree": 0, "too_close_to_tell": 1}, "mean_difference": 0.66, "mean_absolute_difference_as_percent_of_the_mean_size": 2.6, "mean_absolute_difference_in_changes_between_members_as_percent_of_their_mean_size": 25.8}}}, {"quantity": "the polar phase's e33, in C/m²", "methods_and_checks": ["DFT, for one domain at 0 K, from structures that the learned potential PET-MAD proposed. Each functional has its own relaxations. Signs are for an axis along the polarisation, as counted from the fluorite structure. This quantity wasn't checked against measurements in HfO2 or ZrO2."], "members": [{"member": "Mg", "r²SCAN+rVV10": -1.61, "r²SCAN": -1.57, "PBEsol": -1.5, "LDA": -1.63, "HSE06": -1.57}, {"member": "Ca", "r²SCAN+rVV10": -1.61, "r²SCAN": -1.54, "PBEsol": -1.48, "LDA": -1.62, "HSE06": -1.5}, {"member": "Sr", "r²SCAN+rVV10": -1.8, "r²SCAN": -1.81, "PBEsol": -1.62, "LDA": -1.75, "HSE06": -1.83}, {"member": "Ba", "r²SCAN+rVV10": -2.34, "r²SCAN": -2.25, "PBEsol": -1.87, "LDA": -1.96, "HSE06": -2.14}, {"member": "Zn", "r²SCAN+rVV10": -1.59, "r²SCAN": -1.55, "PBEsol": -1.47, "LDA": -1.61, "HSE06": -1.56}], "agreement": {"margin": 0.015, "all methods": {"on_each_member's_sign": {"agree": 5, "disagree": 0}, "on_each_pair's_order": {"agree": 7, "disagree": 1, "too_close_to_tell": 2}}, "r²SCAN against r²SCAN+rVV10": {"on_each_member's_sign": {"agree": 5, "disagree": 0}, "on_each_pair's_order": {"agree": 8, "disagree": 0, "too_close_to_tell": 2}, "mean_difference": 0.046, "mean_absolute_difference_as_percent_of_the_mean_size": 2.8, "mean_absolute_difference_in_changes_between_members_as_percent_of_their_mean_size": 13.6}, "PBEsol against r²SCAN+rVV10": {"on_each_member's_sign": {"agree": 5, "disagree": 0}, "on_each_pair's_order": {"agree": 8, "disagree": 0, "too_close_to_tell": 2}, "mean_difference": 0.202, "mean_absolute_difference_as_percent_of_the_mean_size": 11.3, "mean_absolute_difference_in_changes_between_members_as_percent_of_their_mean_size": 46.2}, "LDA against r²SCAN+rVV10": {"on_each_member's_sign": {"agree": 5, "disagree": 0}, "on_each_pair's_order": {"agree": 8, "disagree": 0, "too_close_to_tell": 2}, "mean_difference": 0.076, "mean_absolute_difference_as_percent_of_the_mean_size": 5.4, "mean_absolute_difference_in_changes_between_members_as_percent_of_their_mean_size": 51.5}, "HSE06 against r²SCAN+rVV10": {"on_each_member's_sign": {"agree": 5, "disagree": 0}, "on_each_pair's_order": {"agree": 7, "disagree": 1, "too_close_to_tell": 2}, "mean_difference": 0.07, "mean_absolute_difference_as_percent_of_the_mean_size": 4.6, "mean_absolute_difference_in_changes_between_members_as_percent_of_their_mean_size": 32.0}}}, {"quantity": "the polar phase's d33 with its plane clamped, in pm/V", "methods_and_checks": ["DFT, for one domain at 0 K, from structures that the learned potential PET-MAD proposed. Each functional has its own relaxations. Signs are for an axis along the polarisation, as counted from the fluorite structure. This quantity wasn't checked against measurements in HfO2 or ZrO2."], "members": [{"member": "Mg", "r²SCAN+rVV10": -4.34, "r²SCAN": -4.25, "PBEsol": -4.21, "LDA": -4.41, "HSE06": -4.17}, {"member": "Ca", "r²SCAN+rVV10": -4.49, "r²SCAN": -4.28, "PBEsol": -4.28, "LDA": -4.52, "HSE06": -4.06}, {"member": "Sr", "r²SCAN+rVV10": -5.22, "r²SCAN": -5.21, "PBEsol": -4.83, "LDA": -5.09, "HSE06": -5.16}, {"member": "Ba", "note": "Its own record lists a doubt. The polar phase's softest strain has a modulus of 51 GPa in r²SCAN+rVV10, 45 GPa in r²SCAN, 61 GPa in PBEsol, 70 GPa in LDA and 40 GPa in HSE06, so the constants d that involve it are uncertain.", "r²SCAN+rVV10": -7.1, "r²SCAN": -6.91, "PBEsol": -5.82, "LDA": -6.08, "HSE06": -6.65}, {"member": "Zn", "r²SCAN+rVV10": -4.31, "r²SCAN": -4.22, "PBEsol": -4.16, "LDA": -4.39, "HSE06": -4.21}], "agreement": {"margin": 0.05, "all methods": {"on_each_member's_sign": {"agree": 5, "disagree": 0}, "on_each_pair's_order": {"agree": 7, "disagree": 2, "too_close_to_tell": 1}}, "r²SCAN against r²SCAN+rVV10": {"on_each_member's_sign": {"agree": 5, "disagree": 0}, "on_each_pair's_order": {"agree": 8, "disagree": 0, "too_close_to_tell": 2}, "mean_difference": 0.118, "mean_absolute_difference_as_percent_of_the_mean_size": 2.3, "mean_absolute_difference_in_changes_between_members_as_percent_of_their_mean_size": 7.7}, "PBEsol against r²SCAN+rVV10": {"on_each_member's_sign": {"agree": 5, "disagree": 0}, "on_each_pair's_order": {"agree": 9, "disagree": 0, "too_close_to_tell": 1}, "mean_difference": 0.432, "mean_absolute_difference_as_percent_of_the_mean_size": 8.5, "mean_absolute_difference_in_changes_between_members_as_percent_of_their_mean_size": 39.3}, "LDA against r²SCAN+rVV10": {"on_each_member's_sign": {"agree": 5, "disagree": 0}, "on_each_pair's_order": {"agree": 9, "disagree": 0, "too_close_to_tell": 1}, "mean_difference": 0.194, "mean_absolute_difference_as_percent_of_the_mean_size": 5.2, "mean_absolute_difference_in_changes_between_members_as_percent_of_their_mean_size": 37.2}, "HSE06 against r²SCAN+rVV10": {"on_each_member's_sign": {"agree": 5, "disagree": 0}, "on_each_pair's_order": {"agree": 7, "disagree": 2, "too_close_to_tell": 1}, "mean_difference": 0.242, "mean_absolute_difference_as_percent_of_the_mean_size": 4.8, "mean_absolute_difference_in_changes_between_members_as_percent_of_their_mean_size": 17.2}}}, {"quantity": "the tetragonal phase's mean static permittivity", "methods_and_checks": ["DFT, for one domain at 0 K, from structures that the learned potential PET-MAD proposed. Each functional has its own relaxations. Against measurements, the static permittivity of stress-free cells in r²SCAN+rVV10 had errors of −31 to +145% (8 values) in HfO2 and its alloys and −11 to +27% (6 values) in ZrO2 and its alloys."], "members": [{"member": "Mg", "note": "In every method the tetragonal cell has distorted with the cell's own period, and only 50 to 61% of the Hf and Zr that could have eight bonds keep them. That can halve its permittivity.", "r²SCAN+rVV10": 42.3, "r²SCAN": 47.7, "PBEsol": 42.6, "LDA": 42.0, "HSE06": 43.7}, {"member": "Ca", "note": "In every method the tetragonal cell has distorted with the cell's own period, and only 54 to 75% of the Hf and Zr that could have eight bonds keep them. That can halve its permittivity.", "r²SCAN+rVV10": 39.5, "r²SCAN": 44.9, "PBEsol": 41.5, "LDA": 36.1, "HSE06": 44.1}, {"member": "Sr", "note": "In every method the tetragonal cell has distorted with the cell's own period, and only 43 to 61% of the Hf and Zr that could have eight bonds keep them. That can halve its permittivity.", "r²SCAN+rVV10": 41.5, "r²SCAN": 67.8, "PBEsol": 42.4, "LDA": 35.3, "HSE06": 51.3}, {"member": "Ba", "note": "In every method the tetragonal cell has distorted with the cell's own period, and only 46 to 54% of the Hf and Zr that could have eight bonds keep them. That can halve its permittivity.", "r²SCAN+rVV10": 38.1, "r²SCAN": 34.8, "PBEsol": 40.5, "LDA": 36.5, "HSE06": 33.7}, {"member": "Zn", "note": "In every method the tetragonal cell has distorted with the cell's own period, and only 32 to 79% of the Hf and Zr that could have eight bonds keep them. That can halve its permittivity. In r²SCAN+rVV10 the tetragonal cell would deform if it were wholly free, so its permittivity is only that of a held cell. The other methods weren't tested for that. The tetragonal phase's ions don't respond linearly to fields of ±1 MV/cm in r²SCAN+rVV10, so its linear values may hold only for much smaller ones.", "PBEsol": 33.6, "LDA": 67.3, "HSE06": 29.9}]}, {"quantity": "the monoclinic phase's mean static permittivity", "methods_and_checks": ["DFT, for one domain at 0 K, from structures that the learned potential PET-MAD proposed. Each functional has its own relaxations. Against measurements, the static permittivity of stress-free cells in r²SCAN+rVV10 had errors of −31 to +145% (8 values) in HfO2 and its alloys and −11 to +27% (6 values) in ZrO2 and its alloys."], "members": [{"member": "Mg", "r²SCAN+rVV10": 19.5, "r²SCAN": 20.0, "PBEsol": 20.5, "LDA": 19.4, "HSE06": 19.3}, {"member": "Ca", "r²SCAN+rVV10": 19.7, "r²SCAN": 20.3, "PBEsol": 20.7, "LDA": 19.5, "HSE06": 19.7}, {"member": "Sr", "r²SCAN+rVV10": 20.4, "r²SCAN": 21.5, "PBEsol": 21.5, "LDA": 20.1, "HSE06": 21.1}, {"member": "Ba", "r²SCAN+rVV10": 23.6, "r²SCAN": 23.8, "PBEsol": 24.1, "LDA": 23.0, "HSE06": 23.0}, {"member": "Zn", "r²SCAN+rVV10": 20.0, "r²SCAN": 20.4, "PBEsol": 21.0, "LDA": 19.9, "HSE06": 19.8}], "agreement": {"margin": 0.2, "all methods": {"on_each_member's_sign": {"agree": 5, "disagree": 0}, "on_each_pair's_order": {"agree": 7, "disagree": 0, "too_close_to_tell": 3}}, "r²SCAN against r²SCAN+rVV10": {"on_each_member's_sign": {"agree": 5, "disagree": 0}, "on_each_pair's_order": {"agree": 8, "disagree": 0, "too_close_to_tell": 2}, "mean_difference": 0.56, "mean_absolute_difference_as_percent_of_the_mean_size": 2.7, "mean_absolute_difference_in_changes_between_members_as_percent_of_their_mean_size": 22.5}, "PBEsol against r²SCAN+rVV10": {"on_each_member's_sign": {"agree": 5, "disagree": 0}, "on_each_pair's_order": {"agree": 9, "disagree": 0, "too_close_to_tell": 1}, "mean_difference": 0.92, "mean_absolute_difference_as_percent_of_the_mean_size": 4.5, "mean_absolute_difference_in_changes_between_members_as_percent_of_their_mean_size": 13.5}, "LDA against r²SCAN+rVV10": {"on_each_member's_sign": {"agree": 5, "disagree": 0}, "on_each_pair's_order": {"agree": 8, "disagree": 0, "too_close_to_tell": 2}, "mean_difference": -0.26, "mean_absolute_difference_as_percent_of_the_mean_size": 1.3, "mean_absolute_difference_in_changes_between_members_as_percent_of_their_mean_size": 13.5}, "HSE06 against r²SCAN+rVV10": {"on_each_member's_sign": {"agree": 5, "disagree": 0}, "on_each_pair's_order": {"agree": 8, "disagree": 0, "too_close_to_tell": 2}, "mean_difference": -0.06, "mean_absolute_difference_as_percent_of_the_mean_size": 1.6, "mean_absolute_difference_in_changes_between_members_as_percent_of_their_mean_size": 31.5}}}]}